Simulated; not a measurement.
{"fragment": "Ru(C6H6)", "formula": "RuC6H6", "abbreviations": {"C6H6": "benzene, C6H6"}, "face": "RuAl(100)", "about": "Part of a network of reactions for the thermal atomic layer deposition of RuAl on itself. The slab was cut from the crystal at rev-vdW-DF2's lattice (a = 2.993 Å), and is 8.8 Å thick, with its lowest 57% of atoms held and Al outermost. In rev-vdW-DF2 it had the lowest surface energy of 8 endings of 5 low-index faces that aren't polar, each in its smallest cell, at chemical potentials midway between those of the film's equilibria with its two neighbouring solids. In rev-vdW-DF2's tests of this slab with Cl, CO and an adatom, a finer k-mesh than the energies' moved an energy of adsorption by up to 0.02 eV (0.9%), a wider cell (where the site was the same) by 0.02 eV (0.9%), and more held layers by 0.02 eV (1.2%), where the percentages are of those energies' mean size.", "method": "Plane-wave PAW DFT. rev-vdW-DF2 made the structures and vibrations, from starts that learned potentials proposed, and r²SCAN+rVV10, optB88-vdW and RPBE are single points on those structures. optB88-vdW is close kin to rev-vdW-DF2, so their agreement shows little, and RPBE has no dispersion, so it binds large fragments too weakly. A star marks what is adsorbed. Each fragment is alone in its cell on a clean face, where a film that grows is crowded and rough. Energies are electronic, with no zero-point energy unless they say so. The slab is Al48Ru36, with its lowest 48 atoms held, in a cell of 1.07 nm² by 27.5 Å, with a dipole correction. Its k-mesh is 2×2 shifted for structures and 3×3 for energies, which are extrapolated from a Gaussian smearing of 0.2 eV. Each energy had a search for lower electronic states. rev-vdW-DF2's also tested for a magnet, and the other methods have spin only where it found one. Free molecules and solids were relaxed in rev-vdW-DF2 too, in cells and meshes of their own, and each method has one cutoff for them and the slab. Atoms count as bonded within 1.22 times the sum of their covalent radii plus 0.1 Å, and hollows of different stacking aren't told apart. Wavenumbers are with the slab held still, so by the reduced mass the stretch of a bond to one of its atoms is too low, by up to about half where that atom is much the lighter.", "search": "The learned potential PET-MAD relaxed 112 starts, which were made by docking it at random sites. It then tried 96 changes to the lowest. Another learned potential relaxed 144 more starts. DFT relaxed 3 of the proposed structures.", "known_errors": ["Against 9 binding energies of H, O and small molecules on Ru, Rh and Ir, derived from measurements, the mean absolute error was 0.33 eV (29% of the mean size) in rev-vdW-DF2, 0.49 (43%) in r²SCAN+rVV10, 0.33 (29%) in optB88-vdW and 0.29 (25%) in RPBE. In rev-vdW-DF2, all of them were too strong. RPBE's error is mostly that of NH₃ and two alkanes, which it binds too weakly or not at all. In rev-vdW-DF2, 7 differences between them of over 0.2 eV (0.61 on average) were 25% off, and 100% had the right sign. So rev-vdW-DF2 missed our pass mark (0.2 eV and 25%, with differences under 50% off and 85% right in sign). Trends between faces are barely tested. No measured case had a halogen, a precursor or a large ligand, or was on Mo or a compound.", "In all 26 whole reactions that were checked against tabulated enthalpies (of metal halides, carbonyls and RuO₄), all four methods put the way from the gaseous precursor to the film too far uphill, by a mean 1.6 to 1.9 eV a molecule (47% to 57% of the mean size). Their spread doesn't show this error, and how it's shared among the steps is unknown.", "A random 75 early fragments were searched again, about three times as hard and from another seed. In rev-vdW-DF2 that found a state over 0.1 eV lower (3% of a mean formation energy) in 6 of them, by at most 0.8 eV. The larger ones among them had had about 50 to 65 starts on PET-MAD, where later ones have 112."], "first_starts_that_became_something_else_on_PET-MAD": {"Ru(cyclo[CCHCHCHCHCH])* + H*": 1, "Ru([CH][CH]1[CH][CH]2[CH][CH]12)*": 1}, "formation_energy_eV": {"reaction": "Ru(solid) + 6 CH4(g) → Ru(C6H6)* + 9 H2(g)", "rev-vdW-DF2": 5.6, "r²SCAN+rVV10": 6.51, "optB88-vdW": 5.49, "RPBE": 6.81, "range": "1.32 eV, 22% of their mean size (1.02 eV without RPBE)", "signs": "agree"}, "in_rev-vdW-DF2": {"bonded": "Ru to 4 Al and 1 Ru", "bonds_to_the_slab_Å": {"Ru1–Al(s)": [2.56, 2.56, 2.56, 2.56], "Ru1–Ru(s)": [3.06]}, "own_bonds_Å": {"Ru1–C2": 2.26, "Ru1–C4": 2.26, "C2–C4": 1.43, "Ru1–C6": 2.29, "C4–C6": 1.42, "Ru1–C8": 2.26, "C6–C8": 1.42, "Ru1–C10": 2.26, "C8–C10": 1.43, "Ru1–C12": 2.29, "C2–C12": 1.42, "C10–C12": 1.42}, "bader_charge_e": -1.63, "bader_charges_e": {"Ru1": -1.42, "C2": -0.08, "C4": -0.08, "C6": -0.07, "C8": -0.08, "C10": -0.08, "C12": -0.07}, "work_function_eV": {"clean": 3.36, "with_it": 3.19}, "d_band_centre_of_the_bonded_atoms_when_clean_eV": -1.24, "largest_move_of_a_slab_atom_Å": 0.14, "wavenumbers_cm-1": "32 46 50 124 131 140 269 286 307 387 396 583 585 592 750 832 836 881 890 923 959 980 982 995 1121 1121 1127 1312 1357 1418 1422 1473 1483 3076 3081 3084 3092 3094 3100", "structure_Å": "Ru1 0.00 0.00 1.67; C2 0.47 1.34 3.43; H3 0.82 2.37 3.42; C4 -0.94 1.07 3.43; H5 -1.65 1.89 3.42; C6 -1.40 -0.27 3.46; H7 -2.47 -0.48 3.48; C8 -0.47 -1.34 3.43; H9 -0.82 -2.38 3.42; C10 0.94 -1.07 3.43; H11 1.65 -1.89 3.42; C12 1.40 0.27 3.46; H13 2.47 0.48 3.48; Ru(s) 0.00 0.00 -1.39; Al(s) -1.98 -0.39 0.11; Al(s) 0.40 -1.98 0.11; Al(s) -0.40 1.99 0.11; Al(s) 1.98 0.40 0.11"}, "run_times": ["a search for a fragment's poses with the learned potential PET-MAD (97 atoms): 563 s on 16 vCPUs (AMD EPYC).", "relaxations with a learned potential, and not DFT (97 atoms): 17 s on one shared H100.", "rev-vdW-DF2 relaxation of a slab, 4 runs (84 to 97 atoms): 28 to 570 s each on 16 vCPUs (AMD EPYC).", "rev-vdW-DF2 single point on a slab, with a search for lower electronic states, 3 runs (84 to 97 atoms): 16 to 333 s each on 16 vCPUs (AMD EPYC).", "r²SCAN+rVV10 single point on a slab, with a search for lower electronic states, 2 runs (84 to 97 atoms): 105 to 187 s each on 16 vCPUs (AMD EPYC).", "optB88-vdW single point on a slab, with a search for lower electronic states, 2 runs (84 to 97 atoms): 30 to 70 s each on 16 vCPUs (AMD EPYC).", "RPBE single point on a slab, with a search for lower electronic states, 2 runs (84 to 97 atoms): 25 to 50 s each on 16 vCPUs (AMD EPYC).", "rev-vdW-DF2 force constants of an adsorbate by finite differences in the DFT code, 3 runs (97 atoms): 388 to 551 s each on 16 vCPUs (AMD EPYC)."]}